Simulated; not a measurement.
{"defect": "a vacancy of O", "place": "1.2 Å into the amorphous HfO₂ from interface 1, the upper cation-terminated (001) face of InP under HfO₂", "stack": "HfO₂ on In-terminated InP(001)", "series": ["the O vacancy in a stack of HfO₂ on In-terminated InP(001), by its depth at interface 1, the upper cation-terminated (001) face of InP under HfO₂"], "model": "The clean cell has 221 atoms and is 11.8 × 11.8 Å in the plane. It repeats 16 Å of InP and 12 Å of amorphous HfO₂, with no vacuum. The cell is a periodic stack of 16 Å of InP(001), at its own r²SCAN lattice in the plane, and 12 Å of amorphous HfO₂, of about 9.7 g/cm³. The channel's two faces have 36 In–O and 2 In–H bonds. Two of the crystal's own bonds beside them have opened. The film has just enough oxygen to close every shell. The learned potentials NEP89 and PET-MAD melted the film and cooled it over about 160 ps, with restraints that kept the faces' chosen bonds, the layers and a small dipole, and kept it from crystallising. It was chosen from several such quenches for a clean gap and a weak field in the channel, in r²SCAN. r²SCAN made and undid 24 defects in it, to let it settle, and relaxed its atoms and its period. A real interface has many local structures, and this is only one model.", "method": "Plane-wave PAW DFT in our DFT code, with waves that fade out about a cutoff of 510 eV and end at 561, the one k-point (¼, ¼, ¼) and 0.01 eV of Gaussian smearing. The meta-GGA r²SCAN and the screened hybrid HSE06 each relaxed all the atoms, at a fixed lattice. The learned potential PET-MAD, which knows no charge, relaxed 40 starts near this site and proposed 8 forms. Rough neutral single points, and then the relaxed states' orbitals, suggested which charges could be stable with the Fermi level between about -1.6 and 2.9 eV on HSE06's scale below. No charge past ±4 was tried, nor past ±2 in a cell that differs from the clean one only by an O atom or an added H. r²SCAN relaxed the likeliest forms, and some that were built by rule, with the charge +2, +1 or 0. In each charge that it held, it also relaxed any new form among the lowest two that another learned potential found from those forms and 32 or more distortions. That search had two rounds, whose starts and forms are counted together, repeats included. The second had more and other distortions, and handed up to twice as many forms to r²SCAN. HSE06 relaxed the lowest of them and further starts, with the charge +2, +1 or 0. Each charge's lowest state was then solved again, in every functional, with a free spin and a search for lower electronic states. A charge counts only if it stays at the defect. Its periodic images are removed by this study's own solution of Komsa and Pasquarello's model, with a Gaussian charge and a fitted dipole between layers of calculated permittivity, lined up at the far atoms. As a check, HSE06 relaxed each state again in a cell of twice the area, without that search. A layer's band edges are calculated apart, in the same functional on a k-mesh, and lined up by the potential at its inner atoms. They are the bulk material's, and lack a thin layer's confinement, though a monolayer's are those of the lone sheet. A crystal's have r²SCAN's shift from spin–orbit coupling, which nothing else has, and a glass's lie in the tails of its bands. No energy has vibrations or temperature.", "known_errors": "Against 10 measured levels of dangling bonds at Si and SiC under SiO₂, HSE06 was 0.58 eV off on average (28% of the gap). That failed our check, as it did no better between like cases than predicting no change. On Si its +1/0 levels were on average 0.31 eV too low (28%), and its 0/−1 levels 0.13 eV too high (12%). On SiC those of a C adatom over a second-layer C, which may not be the measured centre, were 2.01 eV too high (62%). Against 46 measured levels of main-group defects in bulk crystals, placed in the middle of such stacks' channels, HSE06 gave a value for 43, and was 0.13 eV off on average (7% of the gap). That missed our marks, but beat predicting no change between like cases. Against 24 measured levels of transition metals placed likewise, HSE06 was 0.18 eV off on average (13% of the gap). That passed our check. Against 9 measured levels in insulators, which are less surely assigned, HSE06 gave a value for 7, and was 0.54 eV off on average (8% of the insulator's calculated gap), mostly too low. That missed our marks, but beat predicting no change between like cases. Against 36 measured valence offsets at insulators, HSE06 was 0.73 eV off on average (36% of their size), mostly too low. That missed our marks, but beat predicting no change between like cases. HSE06's isotropic hyperfine couplings were a median of 22% from 9 measured ones. That missed our marks, but beat predicting no change between like cases. This stack's HSE06 barrier for holes from InP into amorphous HfO₂, as a mean over its interfaces, is 0.15 eV (8%) under one laboratory's measurement. This stack's HSE06 barrier for electrons from the valence edge of InP into amorphous HfO₂, as a mean over its interfaces, is 0.01 eV (0%) over one laboratory's measurement. A 4×4 k-mesh moved r²SCAN's formation energies of seven defects by up to 0.03 eV (about 1%) in a stack on Si that is 12 Å wide, and a Si vacancy's by 0.18 eV (about 5%) in one of 11 Å. The search for forms had one round unless the method says two, and it can miss a lower one, above all in a glass. After one round, a harder search put some charge over 0.1 eV lower in r²SCAN in 18 of 70 random defects, by 0.55 eV on average (19% of those formation energies) and up to 1.3. After two, a third round did so in 8 of 50 others, by 0.47 eV on average (23% of those formation energies) and up to 1.0. A state with fewer than two unpaired electrons had our DFT code's light search for lower electronic states, and its standard one lowered none of 180 such states. In 139 defects, VASP's r²SCAN levels on the same structures differed by 0.02 eV on average (0.8% of the first layer's HSE06 gap).", "notes": ["In r²SCAN charge +2 lies 1.15 eV lower, by its relaxation alone, once the defect has moved to a site nearby, which isn't counted here.", "No vacancy was annealed. An ionic glass can close up around an ionised one, so charge +2 may reach lower forms, which would raise its levels. In two bulk cells of amorphous IGZO, anneals gained 0.5 to 0.9 eV, though much of that may have been the glass's own ageing.", "The defect may have further levels in its own layer's wider gap, since a charge whose orbital lies in the bands of InP can't be kept on it here."], "conventions": "Edges, levels and orbitals count from each functional's own valence edge of InP, where that layer comes nearest to the defect. A formation energy has the Fermi level there, and exchanges atoms with O₂ molecules. Atoms keep their numbers in the clean stack. The near atoms' places count from the defect's centre, with z across the layers. Each is at its periodic image nearest that, so a bond may cross the cell's edge. An IAO charge is an atom's charge in our DFT code's intrinsic atomic orbitals. A distortion includes any shift of whole layers against each other, which so small a cell can exaggerate.", "the_site_in_the_clean_stack_in_HSE06": {"atoms": [{"atom": "O94", "bonds_angstrom": ["Hf 1.998", "In 2.105", "Hf 2.210"], "bond_angles_degrees": [94.6, 99.1, 137.2], "iao_charge": -0.78}], "distances_between_its_neighbours_angstrom": [3.17, 3.2, 3.82]}, "band_edges_eV": {"HSE06": {"InP": {"valence": 0.0, "conduction": 1.32}, "amorphous HfO₂": {"valence": -1.74, "conduction": 3.82}}, "HISS": {"InP": {"valence": 0.0, "conduction": 1.7}, "amorphous HfO₂": {"valence": -2.15, "conduction": 4.21}}, "TASK": {"InP": {"valence": 0.0, "conduction": 1.78}, "amorphous HfO₂": {"valence": -1.32, "conduction": 4.0}}, "r²SCAN": {"InP": {"valence": 0.0, "conduction": 1.0}, "amorphous HfO₂": {"valence": -1.25, "conduction": 3.19}}, "G₀W₀ from HSE06, in the bulk crystal, on HSE06's scale, with no like correction to the defect's levels": {"known_error": "G₀W₀'s edges aren't shown to be better than the hybrids'. It has no vertex terms or vibrations, its gap of Si is 1.41 eV, or 26% over the 1.12 measured at room temperature, and a start from r²SCAN made seven crystals' gaps 6 to 15% narrower.", "InP": {"valence": -0.57, "conduction": 0.9}}}, "lowest held charges as the Fermi level rises through the gap of InP": {"HSE06": ["+2", "0"], "HISS": ["+2", "0"], "TASK": ["+2", "0"], "r²SCAN": ["+2", "0"]}, "charge_transition_levels": [{"charges": "+2/+1", "eV": {"HSE06": 1.16, "HISS": 1.33, "TASK": 0.9, "r²SCAN": 0.82}, "against InP": {"in the gap": ["HSE06", "HISS", "TASK", "r²SCAN"]}, "in_HSE06": {"both_charges_can_be_the_lowest": false, "mass_weighted_distortion_angstrom_root_u": 7.4, "from the edges of InP, eV": {"over_valence": 1.16, "under_conduction": 0.16}, "from the edges of amorphous HfO₂, eV": {"over_valence": 2.9, "under_conduction": 2.66}, "at the fixed atoms of charge +1": {"vertical_level_eV": 0.33, "relaxation_energy_eV": 0.83}, "eV in a cell of twice the area": 1.14}}, {"charges": "+2/0", "eV": {"HSE06": 1.08, "HISS": 1.3, "TASK": 0.85, "r²SCAN": 0.75}, "against InP": {"in the gap": ["HSE06", "HISS", "TASK", "r²SCAN"]}, "in_HSE06": {"both_charges_can_be_the_lowest": true, "mass_weighted_distortion_angstrom_root_u": 23.8, "note": "The two charges differ in their bonds, so the distortion and any relaxation energy include that rebonding, which may have a barrier.", "from the edges of InP, eV": {"over_valence": 1.08, "under_conduction": 0.24}, "from the edges of amorphous HfO₂, eV": {"over_valence": 2.82, "under_conduction": 2.73}, "eV in a cell of twice the area": 1.02}}, {"charges": "+1/0", "eV": {"HSE06": 1.0, "HISS": 1.27, "TASK": 0.81, "r²SCAN": 0.68}, "against InP": {"in the gap": ["HSE06", "HISS", "TASK", "r²SCAN"]}, "in_HSE06": {"both_charges_can_be_the_lowest": false, "mass_weighted_distortion_angstrom_root_u": 21.2, "note": "The two charges differ in their bonds, so the distortion and any relaxation energy include that rebonding, which may have a barrier.", "from the edges of InP, eV": {"over_valence": 1.0, "under_conduction": 0.32}, "from the edges of amorphous HfO₂, eV": {"over_valence": 2.74, "under_conduction": 2.81}, "at the fixed atoms of charge +1": {"vertical_level_eV": 1.78, "relaxation_energy_eV": 0.77}, "at the fixed atoms of charge 0": {"vertical_level_eV": -0.11, "relaxation_energy_eV": 1.11}, "eV in a cell of twice the area": 0.9}}], "U = E(q+1) + E(q−1) − 2E(q), in eV, by q": {"+1": {"HSE06": -0.15, "HISS": -0.06, "TASK": -0.09, "r²SCAN": -0.14}}, "charge_states": [{"charge": "+2", "formation_energy_eV": {"HSE06": 2.21, "HISS": 2.19, "r²SCAN": 3.04}, "in_HSE06": {"net_spin_moment_mu_B": 0, "atoms": [{"atom": "Hf213", "bonds_angstrom": {"O172": 1.973, "O211": 2.048, "O186": 2.059, "O221": 2.091, "O208": 2.143, "O131": 2.186}, "iao_charge": 1.53, "iao_charge_in_the_clean_stack": 1.6}, {"atom": "In82", "bonds_angstrom": {"O92": 2.094, "P73": 2.447, "P74": 2.472}, "bond_angles_degrees": [104.3, 118.3, 134.4], "iao_charge": 0.69, "iao_charge_in_the_clean_stack": 0.73}, {"atom": "Hf191", "bonds_angstrom": {"O186": 2.009, "O150": 2.015, "O92": 2.034, "O146": 2.078, "O95": 2.273, "O135": 2.295}, "iao_charge": 1.57, "iao_charge_in_the_clean_stack": 1.57}, {"atom": "O173", "bonds_angstrom": {"Hf113": 1.983, "Hf195": 2.017}, "bond_angles_degrees": [134.8], "iao_charge": -0.78, "iao_charge_in_the_clean_stack": -0.79}, {"atom": "Hf179", "bonds_angstrom": {"O153": 2.047, "O118": 2.057, "O206": 2.073, "O214": 2.081, "O170": 2.103, "O100": 2.224, "O125": 2.774}, "iao_charge": 1.5, "iao_charge_in_the_clean_stack": 1.52}, {"atom": "Hf195", "bonds_angstrom": {"O173": 2.017, "O98": 2.063, "O118": 2.093, "O217": 2.096, "O97": 2.142, "O211": 2.144}, "iao_charge": 1.56, "iao_charge_in_the_clean_stack": 1.58}, {"atom": "O221", "bonds_angstrom": {"Hf145": 1.983, "Hf113": 2.026, "Hf213": 2.091}, "bond_angles_degrees": [109.0, 114.3, 134.5], "iao_charge": -0.71, "iao_charge_in_the_clean_stack": -0.75}], "distances_across_the_defect_angstrom": {"In82–Hf191": 3.61, "Hf213–Hf191": 3.9, "Hf213–In82": 5.11}, "new_bonds_angstrom": {"O131–Hf213": 2.19, "O135–Hf191": 2.3, "Hf213–O221": 2.09}, "broken_bonds_angstrom": {"O173–Hf179": 2.91, "Hf195–O221": 3.32}, "largest_move_of_a_host_atom_angstrom": {"within 5 Å": 1.21, "beyond": 0.58}, "localised_orbitals": [{"eV": 2.05, "spin": "both", "filling": 0.0, "share_on_the_near_atoms": 0.54, "largest_shares": {"In82": 0.29, "P73": 0.07, "In83": 0.06, "P74": 0.05}}], "included_correction_for_periodic_images_eV": 0.14, "near_atoms_angstrom": {"O186": [1.85, 0.62, 1.44], "In82": [0.39, 0.49, -2.38], "Hf191": [0.84, 2.21, 0.76], "O209": [-2.25, -0.34, 1.08], "O92": [1.41, 1.85, -1.16], "O95": [-1.36, 2.56, 0.31], "O146": [-0.36, 1.85, 2.42], "Hf213": [1.75, -1.29, 2.21], "Hf220": [-2.29, 1.4, 1.92], "O172": [0.4, -0.62, 3.48], "O208": [0.7, -3.1, 1.73], "O211": [2.87, -2.12, 0.7], "P73": [-1.61, 1.71, -3.1], "P74": [1.63, -1.46, -3.26], "O93": [-2.58, -3.14, -0.1], "Hf196": [-3.19, -2.03, 1.51], "O150": [0.59, 4.19, 1.05], "O135": [2.86, 3.07, 1.4], "Hf145": [3.52, 1.48, 2.65], "O221": [3.19, -0.33, 3.39], "O217": [4.62, 0.18, 1.27], "O98": [-4.94, -1.11, 0.83], "O131": [2.4, -2.66, 3.79], "O97": [4.85, -1.66, -1.07], "Hf195": [4.97, -1.88, 1.05], "O118": [4.5, -3.91, 0.95], "O206": [-4.54, -3.83, 1.45], "O173": [5.09, -2.27, 3.03], "Hf113": [4.19, -1.56, 4.65], "O125": [3.36, 5.58, 1.49], "O214": [4.34, -4.97, 3.75], "O153": [-4.81, -4.76, 3.79], "Hf179": [5.73, -4.98, 2.21], "O170": [-5.8, 4.78, 2.57], "O100": [-5.65, 5.76, 0.31]}}, "change of HSE06's formation energy in a cell of twice the area, eV": 0.09}, {"charge": "+1", "formation_energy_eV": {"HSE06": 3.36, "HISS": 3.52, "r²SCAN": 3.86}, "in_HSE06": {"net_spin_moment_mu_B": 1, "atoms": [{"atom": "Hf213", "bonds_angstrom": {"O172": 1.975, "O211": 2.031, "O186": 2.059, "O221": 2.096, "O208": 2.152, "O131": 2.201}, "iao_charge": 1.53, "iao_charge_in_the_clean_stack": 1.6}, {"atom": "In82", "bonds_angstrom": {"O92": 2.214, "P73": 2.557, "P74": 2.582}, "bond_angles_degrees": [96.9, 110.5, 117.6], "iao_charge": 0.39, "iao_charge_in_the_clean_stack": 0.73}, {"atom": "Hf191", "bonds_angstrom": {"O92": 2.0, "O186": 2.018, "O150": 2.02, "O146": 2.102, "O95": 2.251, "O135": 2.352}, "iao_charge": 1.53, "iao_charge_in_the_clean_stack": 1.57}, {"atom": "O173", "bonds_angstrom": {"Hf113": 1.975, "Hf195": 2.031}, "bond_angles_degrees": [134.8], "iao_charge": -0.78, "iao_charge_in_the_clean_stack": -0.79}, {"atom": "Hf179", "bonds_angstrom": {"O118": 2.052, "O153": 2.053, "O206": 2.067, "O214": 2.088, "O170": 2.106, "O100": 2.22, "O125": 2.76}, "iao_charge": 1.5, "iao_charge_in_the_clean_stack": 1.52}, {"atom": "Hf195", "bonds_angstrom": {"O173": 2.031, "O98": 2.064, "O118": 2.086, "O217": 2.1, "O211": 2.121, "O97": 2.136}, "iao_charge": 1.56, "iao_charge_in_the_clean_stack": 1.58}, {"atom": "O221", "bonds_angstrom": {"Hf145": 1.987, "Hf113": 2.019, "Hf213": 2.096}, "bond_angles_degrees": [108.4, 114.6, 134.3], "iao_charge": -0.72, "iao_charge_in_the_clean_stack": -0.75}], "distances_across_the_defect_angstrom": {"In82–Hf191": 3.27, "Hf213–Hf191": 3.88, "Hf213–In82": 4.57}, "new_bonds_angstrom": {"O131–Hf213": 2.2, "O135–Hf191": 2.35, "Hf213–O221": 2.1}, "broken_bonds_angstrom": {"O173–Hf179": 2.91, "Hf195–O221": 3.34}, "largest_move_of_a_host_atom_angstrom": {"within 5 Å": 1.19, "beyond": 0.59}, "hirshfeld_spins": {"In82": 0.44, "P73": 0.11, "P74": 0.08, "Hf191": 0.07}, "hyperfine_couplings_MHz": [{"atom": "In82", "isotope": "In-115", "isotropic": 3914.0, "principal_values": [3787.6, 3793.1, 4161.3]}, {"atom": "P74", "isotope": "P-31", "isotropic": 213.0, "principal_values": [185.3, 187.8, 265.9]}, {"atom": "P73", "isotope": "P-31", "isotropic": 151.1, "principal_values": [108.2, 109.9, 235.1]}, {"atom": "O92", "isotope": "O-17", "isotropic": -40.5, "principal_values": [-55.2, -33.1, -33.0]}], "localised_orbitals": [{"eV": 0.47, "spin": "up", "filling": 1.0, "share_on_the_near_atoms": 0.78, "largest_shares": {"In82": 0.38, "P73": 0.12, "P74": 0.09}}, {"eV": 1.74, "spin": "down", "filling": 0.0, "share_on_the_near_atoms": 0.66, "largest_shares": {"In82": 0.33, "P73": 0.1, "P74": 0.08}}], "included_correction_for_periodic_images_eV": 0.0, "near_atoms_angstrom": {"In82": [0.2, 0.25, -1.82], "Hf191": [0.83, 2.2, 0.73], "O186": [1.89, 0.64, 1.46], "O209": [-2.28, -0.34, 1.08], "O92": [1.47, 1.94, -1.15], "O95": [-1.35, 2.56, 0.32], "O146": [-0.36, 1.83, 2.42], "Hf213": [1.74, -1.28, 2.2], "Hf220": [-2.29, 1.4, 1.91], "O172": [0.39, -0.62, 3.48], "O208": [0.69, -3.1, 1.72], "O211": [2.88, -2.12, 0.74], "P73": [-1.57, 1.66, -3.02], "P74": [1.59, -1.4, -3.24], "Hf196": [-3.19, -2.05, 1.49], "O93": [-2.59, -3.15, -0.11], "O150": [0.59, 4.18, 1.06], "O135": [2.89, 3.09, 1.44], "Hf145": [3.54, 1.47, 2.63], "O221": [3.18, -0.33, 3.39], "O217": [4.63, 0.18, 1.27], "O98": [-4.94, -1.12, 0.81], "O131": [2.39, -2.65, 3.79], "O97": [4.82, -1.67, -1.09], "Hf195": [4.96, -1.88, 1.03], "O118": [4.5, -3.92, 0.94], "O206": [-4.53, -3.84, 1.45], "O173": [5.09, -2.27, 3.02], "Hf113": [4.19, -1.56, 4.63], "O125": [3.37, 5.59, 1.48], "O214": [4.34, -4.97, 3.75], "O153": [-4.81, -4.76, 3.79], "Hf179": [5.73, -4.99, 2.2], "O170": [-5.8, 4.77, 2.56], "O100": [-5.63, 5.76, 0.3]}}, "change of HSE06's formation energy in a cell of twice the area, eV": 0.07, "higher_forms_without_the_electronic_search": {"r²SCAN": [{"eV_higher": 0.48, "net_spin_moment_mu_B": 1, "new_bonds_angstrom": {"O209–Hf213": 2.63}}]}}, {"charge": "0", "formation_energy_eV": {"HSE06": 4.37, "HISS": 4.8, "r²SCAN": 4.54}, "in_HSE06": {"net_spin_moment_mu_B": 0, "atoms": [{"atom": "Hf213", "bonds_angstrom": {"O211": 1.958, "O172": 1.965, "O186": 2.067, "O208": 2.077, "In82": 3.229}, "iao_charge": 1.52, "iao_charge_in_the_clean_stack": 1.6}, {"atom": "In82", "bonds_angstrom": {"O92": 2.323, "P73": 2.635, "P74": 2.642, "Hf213": 3.229}, "bond_angles_degrees": [88.7, 93.4, 105.9, 105.9, 107.3, 144.7], "iao_charge": 0.13, "iao_charge_in_the_clean_stack": 0.73}, {"atom": "Hf191", "bonds_angstrom": {"O92": 1.969, "O150": 2.011, "O186": 2.028, "O146": 2.111, "O95": 2.272, "O135": 2.403}, "iao_charge": 1.47, "iao_charge_in_the_clean_stack": 1.57}], "distances_across_the_defect_angstrom": {"In82–Hf191": 3.12, "Hf213–In82": 3.23, "Hf213–Hf191": 3.42}, "new_bonds_angstrom": {"In82–Hf213": 3.23, "O135–Hf191": 2.4}, "largest_move_of_a_host_atom_angstrom": {"within 5 Å": 0.65, "beyond": 0.24}, "localised_orbitals": [{"eV": -0.07, "spin": "both", "filling": 1.0, "share_on_the_near_atoms": 0.52, "largest_shares": {"In82": 0.18, "P73": 0.1, "Hf213": 0.08, "P74": 0.05}}], "included_correction_for_periodic_images_eV": -0.02, "near_atoms_angstrom": {"In82": [0.19, 0.1, -1.49], "Hf213": [0.84, -1.07, 1.45], "O186": [1.87, 0.72, 1.46], "Hf191": [0.79, 2.26, 0.69], "O209": [-2.28, -0.37, 1.17], "O92": [1.46, 2.02, -1.15], "O146": [-0.39, 1.71, 2.35], "O95": [-1.42, 2.61, 0.33], "O211": [2.53, -1.92, 0.92], "Hf220": [-2.35, 1.43, 1.91], "O172": [0.61, -0.62, 3.34], "O208": [0.4, -3.1, 1.6], "P73": [-1.51, 1.55, -2.9], "P74": [1.55, -1.38, -3.19], "O93": [-2.72, -3.08, -0.09], "Hf196": [-3.37, -2.02, 1.54], "O150": [0.51, 4.21, 1.06], "O135": [2.86, 3.19, 1.47]}}, "change of HSE06's formation energy in a cell of twice the area, eV": -0.03, "higher_forms_without_the_electronic_search": {"r²SCAN": [{"eV_higher": 0.22, "net_spin_moment_mu_B": 0, "new_bonds_angstrom": {"O131–Hf213": 2.27, "Hf213–O221": 2.16}}]}}], "to_add_to_HSE06's_formation_energies_eV": {"with O from amorphous HfO₂ that is in equilibrium with the element Hf": -5.2}, "agreement_of_the_functionals": {"formation_energies_of_one_sign": "3 of 3"}, "run_times": ["r²SCAN relaxation in our DFT code, 8 runs (220 to 221 atoms): 172 to 1,203 s each on 16 vCPUs (AMD EPYC, Intel Xeon, Intel Xeon 6975P-C).", "search of the defect's forms with the learned potential PET-MAD, 2 runs (220 atoms): 427 to 509 s each on 16 vCPUs (AMD EPYC).", "r²SCAN single point with a search for lower states in our DFT code, 2 runs (220 to 221 atoms): 195 to 360 s each on 32 vCPUs (AMD EPYC).", "r²SCAN rough single points on the proposed forms in our DFT code (220 atoms): 427 s on 16 vCPUs (Intel Xeon).", "r²SCAN relaxation in our DFT code, 10 runs (220 to 221 atoms): 14 to 26 s each on one H100.", "relaxations with a learned potential, and not DFT, 6 runs (220 atoms): 6 to 14 s each on one shared H100.", "r²SCAN single point with a search for lower states in our DFT code, 2 runs (220 atoms): 18 to 19 s each on one H100.", "HSE06 relaxation in our DFT code (221 atoms): 416 s on 32 vCPUs (AMD EPYC).", "HSE06 single point with a search for lower states in our DFT code (221 atoms): 71 s on one H200.", "HSE06 relaxation in our DFT code, 7 runs (220 to 442 atoms): 23 to 157 s each on one H100.", "HSE06 single point with a search for lower states in our DFT code, 6 runs (220 atoms): 71 to 125 s each on one H100.", "HISS single point with a search for lower states in our DFT code, 3 runs (220 atoms): 87 to 143 s each on one H100.", "HISS single point with a search for lower states in our DFT code (221 atoms): 102 s on one H200.", "TASK single point with a search for lower states in our DFT code, 3 runs (220 atoms): 22 to 31 s each on one H100.", "TASK single point with a search for lower states in our DFT code (221 atoms): 180 s on 32 vCPUs (AMD EPYC)."]}